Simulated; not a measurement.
{"formula": "BaSrAl4O8", "space_group": "Imm2", "property": "effective masses", "method": {"name": "r²SCAN without spin–orbit coupling or phonons, as the bare bands' conductivity masses, averaged over each edge's carriers at 300 K", "program": "The DFT code and BoltzTraP2 26.3.1", "known_error": "We have no test on bands as narrow as its holes', whose masses depend strongly on the functional, and whose real carriers often hop as small polarons, while in our tests the electrons' masses of 12 semiconductors were 8% off HSE06's."}, "notes": ["A carrier's mass is the harmonic mean over directions.", "The distance to the next band is the least at one k-point, among the states within 0.1 eV of the edge.", "Coordinates of k are in the reciprocal axes of the conventional cell.", "The remaining notes are on the crystal's structure and ground state.", "The gap in r²SCAN is typically 20 to 30% too narrow, by our tests."], "values": {"electron_mass_mₑ": 0.43, "electron_masses_by_direction_mₑ": {"along c": 0.41, "along b": 0.44, "along a": 0.46}, "electron_density_of_states_mass_mₑ": 0.43, "effective_density_of_conduction_states_at_300_K_per_cm3": 7e+18, "conduction_bottom_at": "Γ", "distance_to_the_next_conduction_band_eV": 1.86, "hole_mass_mₑ": 5.7, "hole_masses_by_direction_mₑ": {"along c": 2.5, "along a": 10, "along b": 30}, "hole_density_of_states_mass_mₑ": 11, "effective_density_of_valence_states_at_300_K_per_cm3": 8.6e+20, "valence_top_at": "zone-boundary point k = (0, 0.5, 0.5)", "distance_to_the_next_valence_band_eV": 0.02}, "structure": {"cell": {"a": 8.35, "b": 9.113, "c": 5.086}, "sites": [["Ba", "2a", 0, 0, 0], ["Sr", "2b", 0, 0.5, 0.45], ["Al", "8e", 0.203, 0.3329, 0.9679], ["O", "4c", 0.2134, 0, 0.5761], ["O", "4d", 0, 0.3289, 0.052], ["O", "8e", 0.217, 0.3227, 0.623]], "relaxed_in": "r²SCAN", "starting_structure": "a calculated one, made by putting other elements into a structure from the Materials Project or the Crystallography Open Database and relaxing it with the learned potential PET-OMat"}, "ground_state": {"method": "r²SCAN", "program": "dft", "energy_above_hull_meV_per_atom": 0, "magnetic_order": "none"}, "run_times": {"this_property": ["r²SCAN single point with band energies, 2 runs (14 atoms, 45 k-points): 12 s (bands at 29 k-points) and 15 s (bands at 54 k-points) on 4 vCPUs (AMD EPYC).", "r²SCAN single point with band energies, 4 runs (14 atoms, 45 k-points): from 8 s (bands at 143 k-points) to 18 s (bands at 283 k-points) on 16 vCPUs (AMD EPYC), summing to 54 s.", "BoltzTraP2, band interpolation and Boltzmann transport (14 atoms, 4 bands, 469 irreducible k-points): 19 s on 4 vCPUs (AMD EPYC).", "Together these used 17 vCPU-minutes."]}}